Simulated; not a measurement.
{"formula": "Hf0.367Ti0.633S3", "space_group": "P2_1/m", "property": "random alloy", "of": {"alloy": "Hf1-xTixS3", "x": 0.633}, "method": {"name": "r²SCAN+rVV10 on a special quasirandom cell of 120 atoms, at 0 K and without the entropy of mixing; the gap is HSE06's without spin–orbit coupling, self-consistent on one k-point, plus what a dense mesh adds in the end members, and with degenerate band edges averaged", "program": "The DFT code, and icet 4.0 for the arrangement", "known_error": "In our tests on 150 semiconductors to which it gave 1 to 4 eV, HSE06 missed the measured gap by 0.3 eV on average, and was up to about 1 eV too narrow in ionic ones; in 15 alloys, mostly of tetrahedral semiconductors, its bowing was 0.2 eV off on average."}, "notes": ["A point with no name holds a band edge of an end member, and in the alloy may lie on a valley's slope.", "The distances are means over each shared site's 8 nearest atoms.", "Coordinates of k are in the reciprocal axes of the conventional cell."], "caution": "Some of these results are doubtful; see the notes after them.", "structure": {"cell": {"a": 5.041, "b": 3.477, "c": 8.902, "beta": 97.45}, "sites": [[{"Hf": 0.367, "Ti": 0.633}, "2e", 0.2153, 0.25, 0.3473], ["S", "2e", 0.0292, 0.25, 0.8234], ["S", "2e", 0.6232, 0.25, 0.8262], ["S", "2e", 0.738, 0.25, 0.4487]], "relaxed_in": "r²SCAN+rVV10", "starting_structure": "one between the relaxed HfS3 and TiS3, both begun in the structure of HfS3, which is a calculated one from the Materials Project"}, "values": {"band_gap_eV": 1.36, "band_gap_with_spin_orbit_eV": 1.35, "gap_type": null, "valence_top_at": "Γ", "conduction_bottom_at": "zone-boundary point k = (0, 0, 0.5)", "least_direct_gap_eV": 1.39, "gaps_to_the_conduction_edge_at_other_points_eV": {"near k = (0.2, 0, −0.05)": 1.59, "zone-boundary point k = (0.5, 0, −0.5)": 1.76, "zone-boundary point k = (0.5, 0, 0)": 1.79}, "bowing_at_this_x_eV": 0.23, "end_members_gaps_in_this_structure_eV": {"HfS3": 1.97, "TiS3": 1.08}, "mixing_energy_meV_per_atom": 6.4, "interaction_parameter_eV_per_shared_site": 0.111, "formation_energy_eV_per_atom": -1.24, "density_g_per_cm3": 4.12, "volume_Å3_per_atom": 19.34, "volume_above_vegards_law_percent": 0.5, "mean_nearest_neighbour_distances_Å": {"Hf–S": 2.61, "Ti–S": 2.53}}, "ground_state": {"method": "r²SCAN+rVV10", "program": "dft", "energy_above_hull_meV_per_atom": 6}, "notes_on_the_results": {"notes": ["The direct and indirect gaps are too close to tell which is the smaller.", "The structure is the supercell's average, in HfS3's symmetry, and the atoms lie up to 0.14 Å from its sites. A learned potential took the relaxation's first steps, and DFT finished it.", "The formation energy is relative to ω-Ti (lower in r²SCAN+rVV10 than its usual form), hcp Hf and orthorhombic S₈."]}, "run_times": {"this_property": ["r²SCAN+rVV10 single point, 2 runs (8 atoms): 5 s (40 k-points) and 16 s (60 k-points, spin-polarised) on 4 vCPUs.", "r²SCAN+rVV10 relaxation, 2 runs (8 atoms): 10 s (60 k-points, 7 steps) and 31 s (252 k-points, 4 steps) on 4 vCPUs (Intel Xeon).", "r²SCAN+rVV10 single point with band energies (8 atoms, 60 k-points, bands at 126 k-points): 14 s on 16 vCPUs (Intel Xeon).", "r²SCAN+rVV10 single point with band energies, 2 runs (8 atoms, 60 k-points): 8 s (bands at 32 k-points) and 17 s (bands at 11 k-points) on 4 vCPUs.", "r²SCAN+rVV10+SOC single point with band energies (8 atoms, 40 k-points, bands at 12 k-points): 23 s on 4 vCPUs (Intel Xeon Platinum 8488C).", "The learned potential PET-MAD, first guess at the structure, which DFT may not use (8 atoms): 10 s on 4 vCPUs (AMD EPYC).", "r²SCAN+rVV10 single point, 6 runs (8 atoms): from 4 s (80 k-points, light settings) to 7 s (80 k-points, spin-polarised, light settings) on 4 vCPUs (AMD EPYC), summing to 36 s.", "r²SCAN+rVV10 relaxation, 3 runs: from 10 s (8 atoms, 288 k-points, 3 steps) to 2.2 min (120 atoms, 2×2×2 k-mesh, 6 steps) on 16 vCPUs, summing to 2.6 min.", "r²SCAN+rVV10 single point with band energies, 2 runs: 3 s (8 atoms, 150 k-points, bands at 244 k-points) and 24 s (120 atoms, 1 k-point, bands at 5 k-points) on 16 vCPUs (AMD EPYC).", "r²SCAN+rVV10 single point with band energies, 4 runs (8 atoms): from 3 s (15 k-points, bands at 5 k-points) to 6 s (150 k-points, bands at 22 k-points) on 4 vCPUs (AMD EPYC), summing to 17 s.", "The learned potential PET-MAD, relaxations of the shaken end members, with the choice of their supercell (120 atoms): 51 s on 4 vCPUs (AMD EPYC).", "HSE06 single point with band energies, 4 runs (8 atoms, bands at 5 k-points): from 8 s (120 k-points) to 30 s (15 k-points) on 16 vCPUs, summing to 78 s.", "icet and the learned potential PET-MAD, search for a special quasirandom structure, and its relaxation to start DFT from (120 atoms): 58 s on 4 vCPUs (Intel Xeon).", "r²SCAN+rVV10+SOC single point with band energies, 2 runs (8 atoms, 15 k-points, bands at 5 k-points): 6 to 7 s each on 4 vCPUs (AMD EPYC).", "HSE06 single point with unfolded bands (120 atoms, 1 k-point, bands at 5 k-points): 53 min on 32 vCPUs (Intel Xeon).", "Together these used 30 vCPU-hours.", "Of these, the runs added for a random alloy's supercell (methods run: r²SCAN+rVV10, a learned potential, HSE06, r²SCAN+rVV10+SOC) used 30 vCPU-hours.", "A calculation may also rest on runs that weren't added for it.", "Its runs, timed or not, include those on its pure end members."]}}